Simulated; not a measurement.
{"formula": "AcAmB12", "space_group": "P4/mmm", "property": "magnetic ground state among collinear orders", "method": {"name": "r²SCAN", "program": "dft", "known_error": "On compounds of Ce, Yb and the actinides in our tests, it told rightly whether a magnet has a net moment or is an antiferromagnet in 29 of 41, and gave moments to 30 of 43 that have no magnetic order."}, "notes": ["The moments are spins alone, and a site's is that within a sphere whose radius is about 0.4 of its atom's shortest bond.", "The values with spin–orbit coupling rest on a further run, with no atom moved and the spins started along c. All the others leave it out.", "Nearly all the compounds of Am from which the hull is built are copies of like elements' compounds, so a missing competing phase is likelier than usual.", "A partly filled 5f shell has several states in r²SCAN, and a calculation can end in one that is up to 0.1 eV per atom above the lowest, with another gap and another ranking of the magnetic orders. In our tests, r²SCAN's volumes for metals with moments on americium ran from 4 to 15% too large. In our tests against measurement, r²SCAN bound trivalent americium too weakly, by about 0.8 eV for each Am atom, and tetravalent by 0.4. So it can make americium divalent where it really isn't.", "The moments on americium are the spins alone, without the orbital moment. In trivalent americium, the usual kind, the orbital moment cancels the spin, so americium may really have no moment.", "DFT can miss strong correlation in the 5f bands of americium, so the real states at the Fermi level may be quite different.", "r²SCAN can give a metal moments that are too large, or that the real one lacks, and can choose the wrong order."], "caution": "Some of these results are doubtful; see the notes after them.", "values": {"magnetic_order": "antiferromagnetic", "kind_of_order_is_decided_in_this_method": true, "net_moment_μB_per_formula_unit": 0.0, "site_moments_μB": {"Am": [6.4, -6.4]}, "with_spin_orbit": {"sizes_of_spin_moments_μB": {"Am": 6.18}}, "without_it_on_the_same_k_points": {"sizes_of_spin_moments_μB": {"Am": 6.4}}, "list_of_orders": [{"order": "the ground state's order (spins opposed in half of the Am–Am pairs at 4.17 Å and all at 8.34 Å)", "energy_meV_per_magnetic_atom": -31}, {"order": "spins opposed in half of the Am–Am pairs at 4.17 Å and none at 8.34 Å", "energy_meV_per_magnetic_atom": -20}, {"order": "spins opposed in all of the Am–Am pairs at 4.17 Å and none at 8.34 Å", "energy_meV_per_magnetic_atom": -3.0}, {"order": "parallel spins", "energy_meV_per_magnetic_atom": 0}]}, "structure": {"cell": {"a": 4.174, "c": 8.341}, "sites": [["Ac", "1a", 0, 0, 0], ["Am", "1b", 0, 0, 0.5], ["B", "2h", 0.5, 0.5, 0.1018], ["B", "2h", 0.5, 0.5, 0.4007], ["B", "8t", 0.201, 0.5, 0.2526]], "relaxed_in": "r²SCAN", "starting_structure": "a guess, made by putting other elements into another crystal's structure, with its cell estimated from like compounds, by learned potentials and a fit to DFT's volumes"}, "ground_state": {"method": "r²SCAN", "program": "dft", "energy_above_hull_meV_per_atom": 0}, "notes_on_the_results": {"notes": ["By their coarse meshes of k-points, the list's energies can be several meV off.", "Spins are opposed in half of the Am–Am pairs at 4.17 Å and in all at 5.90 Å. The spins form alternating (101) layers, 3.7 Å apart.", "This is the lowest state found from six collinear starts. The list's distances and energies, per Am, are from rougher runs with fewer k-points, on the structure relaxed from parallel spins. With the full k-points, and relaxed only where that promised a gain, this state lies 15.2 meV per Am below parallel spins. Relaxing this order promised next to no gain, so its structure is the one to which the parallel start relaxed. The list leaves out further states, from +10.4 up.", "Spin–orbit coupling takes the ground state's density of states at the Fermi level from 0.09 to 0.12 per eV per atom."]}}